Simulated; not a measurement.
{"subject": "Segregation of As in place of Si, at charge 0, to the Σ5 (310)[001] symmetric tilt boundary of Si (diamond)", "series": ["Guests in place of Si at the Σ5 (310)[001] symmetric tilt boundary of Si (diamond), in which the guest or its charge changes", "As in place of Si, at charge 0, at the grain boundaries of Si (diamond), in which the boundary changes"], "method": "Plane-wave PAW r²SCAN, at a cutoff of 390 eV, with no spin–orbit coupling, zero-point energy or entropy. The periodic cell has 144 sites and one guest for every 0.94 nm² of the boundary, 10.2 Å from its images. Its size is fixed, and its second boundary is 15.6 Å away. The learned potential PET-MAD proposed forms at the boundary from 39 starts. r²SCAN relaxed 9 of those forms, mostly the likeliest to be lowest, and then 9 distortions of its lowest. The perfect crystal, in a cell of 216 sites, was searched likewise. Throughout, the perfect crystal included, the guest replaces one Si atom. It may prefer another sort of site, which isn't compared here. A guest beside a vacancy wasn't tried, and a large one may lie lower there. Relaxations ran to 0.015 eV/Å, looser than the program's default, on 6 k-points with a Gaussian smearing of 0.01 eV. Each energy is a single point, with a search for lower electronic states, extrapolated to no smearing. The other cells' meshes are about as dense. The other methods are such single points on r²SCAN's lowest structures, scaled to their own volume of Si: HSE06 (300 eV, lengths × 0.999), DD-PBE0 (300 eV, lengths × 1.0024) and PBEsol (300 eV, lengths × 0.9978). DD-PBE0 is the dielectric-dependent hybrid, with 8.5% of exact exchange, from r²SCAN's ε∞ of the crystal. The hybrids' search is the program's lighter one, without its test of stability. Levels are one-electron energies, averaged over the k-points and counted from the perfect crystal's valence edge in the same method. Up to four near the gap are listed, if they lie in it or have a fifth of their weight near the guest. Neighbours are an element's atoms up to 1.25 times as far as its nearest. A Bader charge is left out where the program warned that the basins are ill-defined. A segregation energy is a form's energy less that of the guest's lowest form in the perfect crystal, so a negative one means that the boundary binds it. For that, the perfect crystal's form was copied to places in the middle of a grain of the same cell and relaxed there, and their mean is the zero. The other methods take one copy, and are corrected by how far that lies from the mean in r²SCAN. Whether the guest would dissolve or precipitate isn't tested.", "known_errors": "In our tests on 11 cases in semiconductors, twice the area moved the lowest segregation energy by 0.02 eV on average (5% of the mean size, and at most 0.15 eV). Harder searches on other potentials found a form over 0.05 eV lower, in the bulk or at the boundary, in none of 20 random cases.", "lab_check": "Too few measurements could be compared to pass or fail our segregation energies in semiconductors. The mean error of r²SCAN was 0.62 eV for 3 enthalpies in polycrystalline Si (52% of their size, with all of ours too weakly bound). The median of three of our higher-energy boundaries stood for a polycrystal.", "clean_boundary": {"method": "r²SCAN", "crystal": "diamond", "sigma": 5, "disorientation_deg": 36.87, "energy_J_m2": 0.403, "excess_volume_A": 0.14, "work_of_separation_J_m2": 2.89, "roomiest_hole_radius_A": 2.53, "roomiest_hole_radius_in_the_bulk_A": 2.36, "repeat_in_coincidence_cells": 1, "found_by": "A search of 964 trials on interatomic potentials, ranked by the learned PET-MAD, varied the grains' slide, the boundary's number of atoms and its repeat, at the crystal's composition. r²SCAN relaxed the lowest candidates, and this is the lowest of those that ended soundly, or the simplest that ties with it."}, "gap_of_the_perfect_crystal_eV": {"r²SCAN": 0.77, "HSE06": 1.13, "DD-PBE0": 0.99, "PBEsol": 0.47}, "doubts": ["Some of these results are doubtful; see the notes after them."], "in_the_perfect_crystal": [{"form": "in place of Si", "note": "An electron or hole lies mostly in the host's states.", "r²SCAN": {"site_without_the_guest": {"neighbours": "4 Si at a mean 2.36 Å", "Voronoi_volume_A3": 20.2}, "guest_to_neighbours_A": {"Si": [2.43, 2.43, 2.43, 2.43]}, "guest_Voronoi_volume_A3": 21.5, "largest_move_of_the_host_A": 0.07, "guest_Bader_charge_e": -1.19, "levels": []}}], "in_a_grains_middle": [{"form": "in place of Si", "note": "An electron or hole lies mostly in the host's states.", "r²SCAN": {"site_without_the_guest": {"neighbours": "4 Si at a mean 2.36 Å", "Voronoi_volume_A3": 20.2}, "guest_to_neighbours_A": {"Si": [2.42, 2.42, 2.45, 2.45]}, "guest_Voronoi_volume_A3": 21.7, "largest_move_of_the_host_A": 0.08, "guest_Bader_charge_e": -1.12, "levels": [], "copies_from_their_mean_eV": [-0.01, -0.01, 0.0, 0.01, 0.01, 0.01]}, "HSE06": {"levels": []}}], "at_the_boundary": [{"form": "in place of Si, 1.9 Å from the plane", "such_places_per_nm2": 4.27, "note": "An electron or hole lies mostly in the host's states.", "r²SCAN": {"site_without_the_guest": {"neighbours": "4 Si at a mean 2.36 Å", "Voronoi_volume_A3": 20.6}, "guest_to_neighbours_A": {"Si": [2.39, 2.4, 2.44, 2.46]}, "guest_Voronoi_volume_A3": 21.8, "largest_move_of_the_host_A": 0.09, "levels": [], "segregation_energy_eV": -0.14}, "HSE06": {"levels": []}}, {"form": "in place of Si, 2.7 Å from the plane (the tightest site)", "such_places_per_nm2": 4.27, "note": "An electron or hole lies mostly in the host's states.", "r²SCAN": {"site_without_the_guest": {"neighbours": "4 Si at a mean 2.33 Å", "Voronoi_volume_A3": 19.4}, "guest_to_neighbours_A": {"Si": [2.39, 2.39, 2.4, 2.43]}, "guest_Voronoi_volume_A3": 20.7, "largest_move_of_the_host_A": 0.09, "guest_Bader_charge_e": -1.26, "levels": [], "segregation_energy_eV": -0.08}}, {"form": "in place of Si, 0.9 Å from the plane", "such_places_per_nm2": 4.27, "note": "An electron or hole lies mostly in the host's states.", "r²SCAN": {"site_without_the_guest": {"neighbours": "4 Si at a mean 2.38 Å", "Voronoi_volume_A3": 21.2}, "guest_to_neighbours_A": {"Si": [2.4, 2.45, 2.45, 2.53]}, "guest_Voronoi_volume_A3": 22.6, "largest_move_of_the_host_A": 0.09, "levels": [], "segregation_energy_eV": -0.06}}, {"form": "in place of Si, 0.4 Å from the plane", "such_places_per_nm2": 4.27, "note": "An electron or hole lies mostly in the host's states.", "r²SCAN": {"site_without_the_guest": {"neighbours": "4 Si at a mean 2.39 Å", "Voronoi_volume_A3": 21.2}, "guest_to_neighbours_A": {"Si": [2.42, 2.44, 2.44, 2.54]}, "guest_Voronoi_volume_A3": 22.7, "largest_move_of_the_host_A": 0.11, "levels": [], "segregation_energy_eV": -0.05}}, {"form": "in place of Si, 1.0 Å from the plane", "such_places_per_nm2": 4.27, "note": "An electron or hole lies mostly in the host's states.", "r²SCAN": {"site_without_the_guest": {"neighbours": "4 Si at a mean 2.35 Å", "Voronoi_volume_A3": 20.0}, "guest_to_neighbours_A": {"Si": [2.38, 2.4, 2.43, 2.47]}, "guest_Voronoi_volume_A3": 21.4, "largest_move_of_the_host_A": 0.09, "levels": [], "segregation_energy_eV": -0.04}}, {"form": "in place of Si, 3.6 Å from the plane", "such_places_per_nm2": 4.27, "note": "An electron or hole lies mostly in the host's states.", "r²SCAN": {"site_without_the_guest": {"neighbours": "4 Si at a mean 2.36 Å", "Voronoi_volume_A3": 19.8}, "guest_to_neighbours_A": {"Si": [2.39, 2.4, 2.44, 2.47]}, "guest_Voronoi_volume_A3": 21.1, "largest_move_of_the_host_A": 0.09, "guest_Bader_charge_e": -1.14, "levels": [], "segregation_energy_eV": -0.04}}, {"form": "in place of Si, 2.6 Å from the plane (the roomiest site)", "such_places_per_nm2": 4.27, "r²SCAN": {"site_without_the_guest": {"neighbours": "4 Si at a mean 2.38 Å", "Voronoi_volume_A3": 21.3}, "guest_to_neighbours_A": {"Si": [2.43, 2.45, 2.45, 2.48]}, "guest_Voronoi_volume_A3": 22.8, "largest_move_of_the_host_A": 0.1, "levels": [{"eV": 0.93, "filling": 0.5, "share_on_the_guest": 0.04, "share_within_3.2_A": 0.21}], "segregation_energy_eV": 0.05}}], "lowest_form": {"segregation_energy_eV": {"r²SCAN": -0.14, "HSE06": -0.14, "DD-PBE0": -0.13, "PBEsol": -0.12}, "agreement": "The methods agree on the sign. In r²SCAN, HSE06, DD-PBE0 and PBEsol the boundary binds the guest. They span 0.02 eV, or 14% of the largest."}, "structure": {"about": "The lowest form at the boundary, relaxed in r²SCAN, in Å, from the guest outwards. The boundary is normal to z.", "cell": [[5.444, 8.608, 0.0], [-5.444, 8.608, 0.0], [0.0, 0.0, 31.271]], "atoms": "As 0.00 0.00 0.00; Si 1.32 -1.80 -0.86; Si -1.38 0.93 -1.73; Si -1.84 -0.43 1.55; Si 1.91 1.16 1.03; Si 0.66 1.85 2.89; Si -0.74 0.06 3.60; Si 2.64 -2.45 0.94; Si 2.73 -0.83 -2.49; Si -2.68 2.59 -0.65; Si -2.74 -0.86 -2.48; Si 0.04 1.72 -3.39; Si 2.77 2.58 -0.67; Si -2.81 -2.48 0.91; Si -0.06 -3.52 -1.60; Si -3.61 1.14 0.99; Si 3.68 -0.42 1.53; Si 1.36 3.40 -2.42; Si 1.37 -0.03 -4.23; Si -1.38 -2.61 -3.32; Si -1.38 -4.25 0.22; Si 1.46 -3.18 2.82; Si -0.34 3.90 2.29; Si 4.12 0.92 -1.68; Si -1.38 4.38 0.21; Si -4.17 -1.77 -0.84; Si 0.55 -1.74 4.47; Si -0.34 -4.73 2.29; Si -0.01 -1.76 -5.04; Si -0.05 5.09 -1.61; Si 2.03 2.53 4.64; Si -2.09 0.78 5.41; Si -1.36 2.59 -5.07; Si -4.08 -0.02 -4.22; Si 1.37 -5.21 -2.42; Si 4.70 0.06 3.61; Si -2.13 4.28 3.80; Si -2.14 -4.33 3.79; Si -3.41 2.53 4.65; Si 1.47 5.44 2.82; Si 3.35 0.78 5.41; Si -0.81 -3.39 5.48; Si 2.70 4.28 -4.17; Si -2.70 0.85 -5.92; Si 2.74 0.85 -5.92; Si 2.70 -4.32 -4.17; Si 1.95 -0.92 6.23; Si -1.36 -0.90 -6.77; Si 1.35 -3.46 -5.92; Si -1.39 6.01 -3.32; Si 0.59 3.45 6.27; Si -3.50 -0.92 6.23; Si -0.75 1.69 7.12; Si 0.67 -6.77 2.90; Si -0.81 5.22 5.48; Si -0.01 3.44 -6.80; Si 0.03 -6.88 -3.39; Si 1.37 1.71 -7.62; Si -2.16 -2.59 7.20; Si 4.08 -0.90 -6.77; Si 1.35 5.15 -5.92; Si -1.36 -6.02 -5.07; Si 0.61 -0.03 7.98; Si 0.59 -5.15 6.28; Si 0.55 6.88 4.47; Si 3.28 -2.59 7.20; Si 0.03 -0.03 -8.45; Si -0.01 6.86 -5.04; Si 2.70 -2.60 -7.66; Si -0.01 -5.17 -6.80; Si -2.74 -2.60 -7.66; Si 0.00 8.59 0.00; Si -4.07 1.71 -7.62; Si -0.78 -1.72 8.88; Si 1.94 4.27 8.02; Si 1.94 -4.33 8.02; Si -4.84 -0.02 7.98; Si -2.13 2.54 8.84; Si -1.38 4.29 -8.52; Si -1.39 -4.31 -8.52; Si 1.37 -1.70 -9.42; Si 3.32 2.54 8.84; Si -0.75 -6.91 7.12; Si 1.96 0.84 9.72; Si -5.41 -0.03 -8.45; Si 2.72 2.54 -9.37; Si -2.72 2.53 -9.37; Si -1.33 0.77 -10.16; Si 0.57 -3.46 9.72; Si -3.48 0.84 9.72; Si -4.08 -1.70 -9.42; Si -0.04 -3.40 -10.23; Si -2.13 -0.87 10.61; Si 4.12 0.77 -10.16; Si 0.57 5.14 9.72; Si -0.78 3.40 10.56; Si 3.32 -0.87 10.61; Si -0.78 6.89 8.88; Si -0.04 5.21 -10.22; Si -2.68 -0.89 -11.18; Si 2.76 -0.89 -11.18; Si 1.28 3.46 -10.99; Si 0.61 1.70 11.46; Si -0.78 -5.21 10.57; Si 1.94 -2.59 11.43; Si 0.00 1.71 -11.84; Si 1.28 -5.15 -10.99; Si -3.51 -2.60 11.42; Si -0.75 -0.01 12.32; Si -1.38 -2.68 -12.04; Si 1.84 0.56 -12.82; Si -2.16 4.27 12.25; Si -2.16 -4.34 12.25; Si 4.69 -0.01 12.32; Si 0.59 -1.77 13.17; Si -3.60 0.56 -12.82; Si 0.61 -6.90 11.47; Si -1.38 5.93 -12.04; Si 1.94 2.60 13.22; Si -1.79 2.11 -13.35; Si 2.64 4.15 -12.75; Si -2.81 4.15 -12.75; Si 0.00 -6.90 -11.84; Si -3.50 2.60 13.22; Si 3.65 2.11 -13.35; Si -2.09 0.90 14.03; Si -0.34 -2.19 -14.12; Si -0.81 -3.54 13.97; Si 3.35 0.90 14.03; Si 0.67 -0.15 -14.72; Si 0.59 6.84 13.17; Si -0.81 5.07 13.97; Si 2.03 -0.84 14.80; Si 1.46 -3.74 -14.64; Si -3.42 -0.84 14.80; Si 0.55 3.42 14.98; Si -4.78 -0.15 -14.72; Si 1.46 4.86 -14.64; Si -0.34 6.42 -14.12; Si -0.76 1.63 -15.43; Si 0.55 -5.19 14.98; Si -2.14 -2.60 -15.62; Si 3.30 -2.60 -15.62; Si -0.76 -6.98 -15.43"}, "notes_on_the_results": {"doubts": ["In r²SCAN, in the perfect crystal, an electron or hole lies mostly in the host's states and not at the guest, so the energy depends on the cell's size and k-points.", "In r²SCAN, HSE06 and PBEsol, in a grain's middle, an electron or hole lies mostly in the host's states and not at the guest, so the energy depends on the cell's size and k-points.", "In r²SCAN, HSE06, DD-PBE0 and PBEsol, at the boundary, an electron or hole lies mostly in the host's states and not at the guest, so the energy depends on the cell's size and k-points.", "In DD-PBE0, in a grain's middle and at the boundary, the program questioned a state or an energy (uneven_filling)."]}, "run_times": ["relaxations with the learned potential PET-MAD, which propose the guest's sites, 2 runs (144 to 216 atoms): 81 to 84 s each on 16 vCPUs (AMD EPYC).", "r²SCAN relaxation, 20 runs (144 to 216 atoms): 59 to 1,466 s each on 8 vCPUs (AMD EPYC).", "r²SCAN relaxation, in which at least one calculation stopped for want of memory, 11 runs: 156 to 1,121 s each on 8 vCPUs (AMD EPYC).", "r²SCAN relaxation, 4 runs (144 to 216 atoms): 19 to 41 s each on one H100.", "r²SCAN relaxation, 4 runs (144 to 216 atoms): 17 to 33 s each on one H200.", "r²SCAN single point, with a search for lower electronic states, in the DFT code, 2 runs (216 atoms): 13 to 22 s each on one H200.", "r²SCAN band edges of the perfect crystal (2 atoms): 3 s on 16 vCPUs (AMD EPYC).", "r²SCAN single point, with a search for lower electronic states, in the DFT code, 14 runs (144 atoms): 195 to 859 s each on 8 vCPUs (AMD EPYC).", "HSE06 stresses of the perfect crystal, for its lattice, in the DFT code (2 atoms): 7 s on 16 vCPUs (AMD EPYC).", "HSE06 single point, with a search for lower electronic states, in the DFT code, 3 runs (144 atoms): 19 to 25 s each on one H200.", "HSE06 band edges of the perfect crystal (2 atoms): 5 s on 16 vCPUs (AMD EPYC).", "r²SCAN electronic permittivity of the perfect crystal (2 atoms): 3 s on 16 vCPUs (AMD EPYC).", "DD-PBE0 stresses of the perfect crystal, for its lattice, in the DFT code (2 atoms): 12 s on 16 vCPUs (AMD EPYC).", "DD-PBE0 single point, with a search for lower electronic states, in the DFT code, 3 runs (144 atoms): 21 to 24 s each on one H200.", "DD-PBE0 band edges of the perfect crystal (2 atoms): 5 s on 16 vCPUs (AMD EPYC).", "PBEsol stresses of the perfect crystal, for its lattice, in the DFT code (2 atoms): 3 s on 16 vCPUs (AMD EPYC).", "PBEsol single point, with a search for lower electronic states, in the DFT code, 3 runs (144 atoms): 126 to 159 s each on 8 vCPUs (AMD EPYC).", "PBEsol band edges of the perfect crystal (2 atoms): 3 s on 16 vCPUs (AMD EPYC).", "r²SCAN relaxation, 3 runs (144 atoms): 147 to 191 s each on 16 vCPUs (AMD EPYC)."]}